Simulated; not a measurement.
{"formula": "CsAcVS4", "space_group": "P2_1/m", "property": "band gap", "method": {"name": "HSE06, without phonons or spin–orbit coupling, but for the values that name the coupling", "program": "dft", "known_error": "In our tests on 44 magnetic insulators of 3d metals, HSE06 missed the measured gap, mostly an edge of absorption, by 0.7 eV on average, and was usually too wide."}, "notes": ["Whether the gap is direct is judged in the zone of the magnetic cell, which is twice as large as the crystal's primitive cell and folds its bands.", "HSE06 can open a false gap in a magnetic chalcogenide, pnictide or intermetallic compound of V, Cr, Fe, Co or Ni that is really a metal, or make a real gap far too wide: in one of our tests three times the measured one.", "That is with the moments along c, and is only an estimate, since a magnet's band edges may be other states in the two methods.", "The remaining notes are on the crystal's structure and ground state.", "r²SCAN+rVV10 can choose the wrong magnetic order, or give one to a crystal that really has none."], "caution": "The crystal's structure or ground state is in some doubt; see the notes after the results.", "values": {"band_gap_eV": 1.9, "gap_type": "direct", "least_direct_gap_eV": 1.9, "band_gap_with_spin_orbit_eV": 1.9, "sizes_of_the_largest_moments_within_atomic_spheres_μB": {"V": 0.88}}, "structure": {"cell": {"a": 6.866, "b": 6.784, "c": 9.431, "beta": 108.38}, "sites": [["Cs", "2e", 0.2285, 0.25, 0.4373], ["Ac", "2e", 0.2669, 0.25, 0.9521], ["V", "2e", 0.7126, 0.25, 0.8233], ["S", "2e", 0.8903, 0.25, 0.062], ["S", "2e", 0.8951, 0.25, 0.6717], ["S", "4f", 0.5041, 0.0006, 0.2132]], "relaxed_in": "r²SCAN+rVV10", "starting_structure": "a calculated one from the Alexandria database"}, "ground_state": {"method": "r²SCAN+rVV10", "program": "dft", "energy_above_hull_meV_per_atom": 48, "band_gap_eV": 0.31, "band_gap_with_spin_orbit_eV": 0.31, "magnetic_order": "antiferromagnetic"}, "notes_on_the_results": {"notes": ["Spin–orbit coupling doesn't change the gap in r²SCAN+rVV10 on this structure, and so is taken not to change HSE06's.", "The coupling changes the ground state's gap by at most a third, and on average narrows its direct gaps by under a third of the least one, so the bands are taken not to be inverted by it.", "The remaining notes are on the crystal's structure and ground state.", "The ground state's band edges weren't searched for again with spin–orbit coupling, so its gap with that may be too wide."]}, "run_times": {"this_property": ["HSE06 single point with band energies (28 atoms, 6 k-points, bands at 2 k-points, spin-polarised): 1.8 min on 32 vCPUs (Intel Xeon)."]}}